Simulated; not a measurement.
{"formula": "ZrZn2", "space_group": "Fd-3m", "property": "phonon-limited electrical resistivity", "method": {"name": "Harmonic phonons and their coupling to each spin's electrons by linear response in PBEsol, without spin–orbit coupling, and then the Boltzmann equation with the spins held in the ground state's order, whose result our own script scales to the converged plasma energies", "program": "our DFT code", "known_error": "It leaves out magnons and disorder of the spins, and in our tests it gave 0.24 to 0.79 times the measured resistivities of seven magnets that are ordered at 300 K, and Fe's current a polarisation of 21%, against 77% measured in a film (arXiv:2412.20531)."}, "notes": ["The mesh of phonons stands for a supercell 13 Å wide.", "The current is shared between the spins by Ziman's formula, as if only phonons scattered, and no collision flipped a spin.", "Magnons and disorder of the spins are left out. They add to the resistivity and mix the two spins' currents, the more so the nearer the ordering temperature is, which isn't calculated here.", "A magnet's phonons are interpolated plainly, with no correction from the mesh for the Fermi surface, which can put λ a fifth or more off.", "These numbers are for spins that are held in order, which can itself make directions differ. If the real crystal orders only below 300 K, or not at all, then at 300 K its current isn't polarised, and any disordered moments may scatter more than the phonons do.", "It's in PBEsol since we don't run r²SCAN's linear response on magnets.", "The remaining notes are on the crystal's structure and ground state.", "r²SCAN can give a metal moments that are too large, or that the real one lacks, and can choose the wrong order."], "caution": "Some of these results are doubtful; see the notes after them.", "values": {"resistivity_300K_microohm_cm": 35, "current_weighted_mean_free_path_300K_nm": 6.9, "currents_spin_polarisation_towards_the_majority_percent": 41, "carriers_by_spin": {"majority": {"plasma_energy_eV": 2.5, "states_at_fermi_level_per_eV_per_atom": 0.14, "electron_phonon_coupling_lambda": 0.25, "transport_electron_phonon_coupling": 0.26}, "minority": {"plasma_energy_eV": 2.9, "states_at_fermi_level_per_eV_per_atom": 0.61, "electron_phonon_coupling_lambda": 0.83, "transport_electron_phonon_coupling": 0.87}}}, "structure": {"origin_choice": 2, "cell": {"a": 7.354}, "sites": [["Zr", "8a", 0.125, 0.125, 0.125], ["Zn", "16d", 0.5, 0.5, 0.5]], "relaxed_in": "r²SCAN", "starting_structure": "a measured one from the Crystallography Open Database"}, "measured": ["The measured Curie temperature is 28.5 K, on samples of the highest quality (quoted by Sutherland et al., arXiv:1110.5240, 2011)."], "ground_state": {"method": "r²SCAN", "program": "our DFT code", "energy_above_hull_meV_per_atom": 0, "magnetic_order": "ferromagnetic"}, "notes_on_the_results": {"notes": ["The values aren't for the structure given, but for the one to which it relaxes again in PBEsol, where its volume is 2.8% smaller. The moments within its atoms' spheres are 29% below the ground state's, and its net moment is 0.80 μB per formula unit, against the ground state's 1.10.", "Any mean free path isn't scaled to the converged plasma energies, and its convergence wasn't checked. With an eighth of the points on the mesh for the Fermi surface, the resistivity differs by 1%. For any spin that carries much of the current, the full mesh's density of states is within 3% of the converged one. The phonons' own mesh wasn't refined. At q = (0.5, 0.5, 0.5) in the reciprocal axes of the cell that is given, where a distortion would double the primitive cell, the phonons are merely interpolated, so an instability there could be missed.", "The remaining notes are on the crystal's structure and ground state.", "Only estimates put some other structures of this formula higher, so one may still be lower. They rest partly on stored DFT results in our DFT code's r²SCAN and VASP's r²SCAN, shifted by a fit to the scale of our DFT code's r²SCAN, and partly on a structure that a learned potential relaxed, and DFT didn't."]}, "run_times": {"this_property": ["Our DFT code, PBEsol single point, 2 runs (6 atoms, spin-polarised): 8 s (1,024 k-points) and 9 s (5×5×5 k-mesh) on 4 vCPUs (Intel Xeon).", "Our DFT code, PBEsol relaxation (6 atoms, 7×7×7 k-mesh, spin-polarised, 5 steps): 16 s on 4 vCPUs (Intel Xeon).", "Our DFT code, PBEsol DFPT electron–phonon coupling with its ground state and Boltzmann resistivity (6 atoms, 432 k-points, 16-point q-mesh, 8,192-point fine k- and q-mesh, spin-polarised): 7.2 min on 16 vCPUs (AMD EPYC).", "Together these used 2.0 vCPU-hours."]}}